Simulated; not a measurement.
{"formula": "LiMnP", "space_group": "P4/nmm", "property": "Bader charges", "method": {"name": "r²SCAN, with Bader's analysis of the density", "program": "our DFT code", "known_error": "In our tests on over 100 crystals, our DFT code's and VASP's mean charges of an element differed by 0.01 e in the median, and by about 0.3 e at most, in perchlorates, where our DFT code's match a calculation with all the electrons."}, "notes": ["A Bader charge is not an oxidation state: in a salt it's usually smaller, and in an alloy it also counts how the atoms share the space.", "Our own script averages the atoms' charges, and gives any maximum of the density on a bond between two like atoms of a non-metal or metalloid to those atoms.", "The remaining notes are on the crystal's structure and ground state.", "r²SCAN can choose the wrong magnetic order, or give one to a crystal that really has none."], "caution": "The crystal's structure or ground state is in some doubt; see the notes after the results.", "structure": {"origin_choice": 2, "cell": {"a": 3.899, "c": 6.225}, "sites": [["Li", "2c", 0.25, 0.25, 0.3583], ["Mn", "2a", 0.75, 0.25, 0], ["P", "2c", 0.25, 0.25, 0.7695]], "relaxed_in": "r²SCAN", "starting_structure": "a calculated one from the Materials Project"}, "values": {"mean_charges_e": {"Li": 0.89, "Mn": 0.72, "P": -1.6}, "mean_basin_volumes_Å3": {"Li": 3.9, "Mn": 12.6, "P": 30.9}}, "ground_state": {"method": "r²SCAN", "program": "our DFT code", "energy_above_hull_meV_per_atom": 8, "magnetic_order": "antiferromagnetic"}, "notes_on_the_results": {"notes": ["The remaining notes are on the crystal's structure and ground state.", "The crystal lies 8 meV per atom above another structure of this formula, one from the Materials Project in space group P4/nmm too but with its atoms arranged differently.", "Without a U, the gap in r²SCAN of a compound with moments on an open d shell can be several times too narrow."]}, "run_times": {"this_property": ["Our DFT code, r²SCAN single point with Bader charges (6 atoms, 384 k-points, spin-polarised): 15 s on 4 vCPUs (Intel Xeon)."]}}